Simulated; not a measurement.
{"formula": "Rb2LiPuI5", "space_group": "Cmc2_1", "property": "magnetic ground state among collinear orders", "method": {"name": "r²SCAN+U (U = 1 eV on Pu)", "program": "dft", "known_error": "Our tests don't give its error for the magnetic order of a compound of Np or Pu, and it can choose the wrong order, or give one to a crystal that really has none."}, "notes": ["The moments are spins alone, and a site's is that within a sphere whose radius is about 0.4 of its atom's shortest bond.", "The values with spin–orbit coupling rest on a further run, with no atom moved and the spins started along c. All the others leave it out. A small change in an actinide's spin doesn't show that the coupling matters little.", "In our tests, r²SCAN+U put plutonium's dihalides, Pu₂Cl₅ and Pu₂Br₅ 40 to 110 meV per atom below mixtures of the metal and the trihalide. That is doubtful, since a study of the phase diagram of Pu and PuCl₃ found no lower chloride (Los Alamos report LADC-5728).", "The moments on plutonium are the spins alone, without the orbital moment, which opposes the spin and is usually as large or larger. The real moments on plutonium, and their order, may be quite different, or they may vanish. With five 5f electrons plutonium's real moment is about 1 μB at most, and with six it is zero, so a larger spin here doesn't mean a larger real moment.", "The ground state's two gaps alone don't show whether spin–orbit coupling has inverted the bands.", "With spin–orbit coupling a gap in r²SCAN+U is usually too narrow, unless the bands are inverted, so it needn't be nearer the real one than the gap without."], "caution": "Some of these results are doubtful; see the notes after them.", "values": {"magnetic_order": "ferromagnetic", "kind_of_order_is_decided_in_this_method": false, "net_moment_μB_per_formula_unit": 6.0, "magnetisation_T": 0.18, "site_moments_μB": {"Pu": 5.67}, "with_spin_orbit": {"sizes_of_spin_moments_μB": {"Pu": 5.5}, "net_spin_moment_μB_per_formula_unit": 5.86}, "without_it_on_the_same_k_points": {"sizes_of_spin_moments_μB": {"Pu": 5.67}, "net_spin_moment_μB_per_formula_unit": 6.0}, "list_of_orders": [{"order": "parallel spins", "energy_meV_per_magnetic_atom": 0}, {"order": "spins opposed in none of the Pu–Pu pairs at 4.82 Å, none at 8.24 Å and all at 10.79 Å", "energy_meV_per_magnetic_atom": 0.1}, {"order": "spins opposed in none of the Pu–Pu pairs at 4.82 Å, half at 8.24 Å and none at 10.79 Å", "energy_meV_per_magnetic_atom": 0.1}, {"order": "spins opposed in none of the Pu–Pu pairs at 4.82 Å, half at 8.24 Å and all at 10.79 Å", "energy_meV_per_magnetic_atom": 0.2}, {"order": "spins opposed in all of the Pu–Pu pairs at 4.82 Å, half at 8.24 Å and half at 10.79 Å", "energy_meV_per_magnetic_atom": 13.6}]}, "structure": {"cell": {"a": 4.816, "b": 21.028, "c": 15.212}, "sites": [["Rb", "4a", 0, 0.1091, 0], ["Rb", "4a", 0, 0.1255, 0.359], ["Li", "4a", 0, 0.4457, 0.2543], ["Pu", "4a", 0, 0.2007, 0.6629], ["I", "4a", 0, 0.0459, 0.6614], ["I", "4a", 0, 0.2914, 0.0179], ["I", "4a", 0, 0.3112, 0.3101], ["I", "4a", 0, 0.3531, 0.677], ["I", "4a", 0, 0.5031, 0.412]], "relaxed_in": "r²SCAN+U (U = 1 eV on Pu)", "starting_structure": "a calculated one from the Alexandria database"}, "ground_state": {"method": "r²SCAN+U", "program": "dft", "energy_above_hull_meV_per_atom": 0}, "notes_on_the_results": {"notes": ["By their coarse meshes of k-points, the list's energies can be several meV off.", "The magnetic order is undecided, since the lowest states are too close to rank with confidence. One of them has opposed spins and no net moment, and the values are for another.", "This is the lowest state found from eight collinear starts. The list's distances and energies, per Pu, are from rougher runs with fewer k-points, on the structure relaxed from parallel spins. The gap depends on the order: in r²SCAN+U and on the same k-points, another state, with opposed spins and no net moment, has a gap that is 0.12 eV wider. The list leaves out further states, from +0.3 up.", "The electrons with a U may settle in several states, and this is the lowest that a search found in this cell."]}}